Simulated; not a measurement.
{"formula": "Sr2Ag4In3Sn", "space_group": "P-4m2", "property": "orbital make-up of the electronic states", "method": {"name": "r²SCAN, with Löwdin's projections of the states", "program": "our DFT code", "known_error": "In our tests on 61 crystals, our DFT code and VASP agreed within 0.05 eV on a centre and 1 point on a share nine times in ten, but another choice of orbitals often changes a share by 10 to 60% of itself, and typically moves a centre by 0.1 eV, or by 0.3 for an early metal's d and 0.7 for a metal's p."}, "notes": ["Our DFT code projects the states on free atoms' orbitals, made orthogonal by Löwdin's method, and our own script averages over energy, so counts and shares are approximate.", "A shell's centre is the mean energy of the middle 80% of its filled states, over all its element's atoms, and its marks are the means around their 10% and 90% points. Its count includes its share of the bonds, so a formally empty shell has one too.", "Energies are from the Fermi level, and states are counted down to −12 eV, or −17 for In 5s, In 5p, Sn 5s and Sn 5p. A shell may have gaps between its marks, so its centre is a mean and needn't be a level. Weight in a distant band can pull a mark far out, and the centre too.", "Densities of states are of both spins, and are converged to about 5%, except beside narrow peaks and in dips. Those at the Fermi level are averaged over about 0.1 eV, so beside a steep edge they take in its tail.", "The rest of the states lies in shells that aren't named, such as most elements' outer s, or in no orbital, as between the atoms. Most metals' empty p shells aren't projected on, so their neighbours' counts and shares take in part of that weight.", "The empty d shell of Sr is projected on for the shares, and not for the counts.", "The d shell of Sr is wide enough to take in part of the neighbours' states, so its weight at the Fermi level can be too high.", "These states are calculated without spin–orbit coupling, which would split In 5p and Sn 5p."], "structure": {"cell": {"a": 4.715, "c": 11.492}, "sites": [["Sr", "2g", 0, 0.5, 0.2452], ["Ag", "1a", 0, 0, 0], ["Ag", "1b", 0.5, 0.5, 0], ["Ag", "2g", 0, 0.5, 0.6384], ["In", "1c", 0.5, 0.5, 0.5], ["In", "2g", 0, 0.5, 0.8755], ["Sn", "1d", 0, 0, 0.5]], "relaxed_in": "r²SCAN", "starting_structure": "a calculated one from the Alexandria database"}, "values": {"filled_shells": {"Ag 4d": {"electrons_per_atom": 9.8, "centre_eV": -5.13, "lower_mark_eV": -5.8, "upper_mark_eV": -4.4}, "In 5s": {"electrons_per_atom": 1.5, "centre_eV": -5.52, "lower_mark_eV": -7.5, "upper_mark_eV": -1.6}, "In 5p": {"electrons_per_atom": 2.6, "centre_eV": -2.19, "lower_mark_eV": -5.7, "upper_mark_eV": -0.3}, "Sn 5s": {"electrons_per_atom": 1.6, "centre_eV": -7.26, "lower_mark_eV": -9.1, "upper_mark_eV": -2.4}, "Sn 5p": {"electrons_per_atom": 3.1, "centre_eV": -2.6, "lower_mark_eV": -6.1, "upper_mark_eV": -0.5}}, "states_at_the_fermi_level_per_eV_per_atom": 0.44, "mean_states_per_eV_per_atom_in_ranges_from_the_fermi_level": {"−1.5 to 0 eV": 0.44, "−0.3 to 0 eV": 0.47, "0 to 0.3 eV": 0.45, "0 to 1.5 eV": 0.39}, "shares_at_the_fermi_level_percent": {"In 5p": 47, "Sr 4d": 24, "Sn 5p": 9, "Ag 4d": 6, "In 5s": 4, "Sn 5s": 2, "the rest": 9}, "states_at_the_fermi_level_per_eV_per_atom_of_its_element": {"Sr 4d": 0.52, "Ag 4d": 0.061, "In 5s": 0.061, "In 5p": 0.68, "Sn 5s": 0.069, "Sn 5p": 0.38}}, "ground_state": {"method": "r²SCAN", "program": "our DFT code", "energy_above_hull_meV_per_atom": 53, "magnetic_order": "none"}, "notes_on_the_results": {"notes": ["Within 1.5 eV of the Fermi level the density of states, per eV and atom and averaged over about 0.1 eV, is highest (0.54) at −0.35 eV. Within 1.5 eV of the Fermi level it is lowest (0.31) at the upper end of that range."]}, "run_times": {"this_property": ["Our DFT code, r²SCAN single point with density of states, 2 runs (10 atoms, 192 k-points, 1,176-point k-mesh for the density of states): 40 to 42 s each on 16 vCPUs (AMD EPYC).", "Of these, the runs added for the analysis of the shells (methods run: r²SCAN) used 11 vCPU-minutes.", "Of these, the runs added for the analysis of the Fermi level (methods run: r²SCAN) used 11 vCPU-minutes.", "A calculation may also rest on runs that weren't added for it."]}}